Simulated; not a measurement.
{"formula": "HfAl3", "space_group": "I4/mmm", "property": "electron–phonon coupling and superconductivity", "method": {"name": "Harmonic phonons and their coupling to the electrons by linear response in r²SCAN, without spin–orbit coupling, and then the isotropic Eliashberg equations, with an assumed μ* of 0.13, the conventional value (arXiv:cond-mat/9604124), which we take at the phonons' root mean square energy", "program": "dft", "known_error": "In our tests on 39 superconductors it gave 0.3 to 5.5 times the measured transition temperature, and typically 1.3 times, on 20 its λ was typically 1.5 times the value inferred from experiment, and a few metals that hardly superconduct, or don't, got transitions of up to 12 K."}, "notes": ["The mesh of phonons stands for a supercell 12 Å wide. The electrons' smearing of 0.4 eV, with which the phonons were calculated, can hide a weak charge-density wave. For the sums over the Fermi surface, the phonons and their coupling were interpolated onto a much denser mesh.", "A transition temperature of zero means that none was found down to 0.1 K."], "caution": "Some of these results are doubtful; see the notes after them.", "values": {"electron_phonon_coupling_lambda": 0.21, "lambda_by_the_element_that_moves": {"Hf": 0.06, "Al": 0.15}, "three_lowest_branches_share_of_lambda_percent": 33, "most_strongly_coupled_share_of_the_zone_that_gives_half_of_lambda_percent": 42, "superconducting_temperature_K": 0.0, "superconducting_temperature_at_other_mu_star_K": {"0.10": 0, "0.16": 0}, "superconducting_temperature_anisotropic_K": 0.0, "sommerfeld_coefficient_with_phonon_enhancement_mJ_per_K2_per_mol_of_formula_units": 3.3, "states_of_both_spins_at_fermi_level_per_eV_per_atom": 0.29, "plasma_energy_eV": 5.0, "root_mean_square_fermi_speed_1e6_m_per_s": 0.75, "coupling_weighted_logarithmic_mean_phonon_energy_meV": 24, "coupling_weighted_root_mean_square_phonon_energy_meV": 29, "lambda_times_mean_square_phonon_energy_meV2": 170, "phonon_energy_below_which_half_of_lambda_lies_meV": 28, "highest_phonon_energy_meV": 44}, "structure": {"cell": {"a": 3.921, "c": 8.858}, "sites": [["Hf", "2a", 0, 0, 0], ["Al", "2b", 0, 0, 0.5], ["Al", "4d", 0, 0.5, 0.25]], "relaxed_in": "r²SCAN", "starting_structure": "a calculated one from the Materials Project"}, "ground_state": {"method": "r²SCAN", "program": "dft", "energy_above_hull_meV_per_atom": 14, "magnetic_order": "none"}, "notes_on_the_results": {"notes": ["With an eighth of the points on the mesh for the Fermi surface, λ comes out within 1%. The full mesh's density of states is within 3% of the converged one. The phonons' own mesh wasn't refined. The phonons were calculated directly at none of the wavevectors that would double the primitive cell, so an instability there could be missed.", "The remaining notes are on the crystal's structure and ground state.", "The crystal lies 14 meV per atom above another structure of this formula, one from the Materials Project in space group I4/mmm too but with its atoms arranged differently."]}, "run_times": {"this_property": ["r²SCAN single point (4 atoms, 128 k-points): 4 s on 4 vCPUs (Intel Xeon Platinum 8488C).", "r²SCAN relaxation, 2 runs (4 atoms, 4 steps): 9 s (600 k-points) and 10 s (3,200 k-points) on 4 vCPUs.", "r²SCAN DFPT electron–phonon coupling with its ground state, Boltzmann resistivity and Eliashberg equations (4 atoms, 9×9×9 k-mesh, 3×3×3 q-mesh, 26×26×26 fine k- and q-mesh): 11 min on 16 vCPUs (Intel Xeon).", "Together these used 3.0 vCPU-hours."]}}